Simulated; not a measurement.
{"series": "Guests making the same hops into vacancies of amorphous ZrB₂, in which only the guest changes", "guest": "Ge", "host": "amorphous ZrB₂", "what": "One Ge atom on a site of Zr, hopping into a vacancy of that site's element beside it. A real glass needn't diffuse by vacancies, which can close up, above all when it's warm.", "method": "Plane-wave PAW DFT in our DFT code, in neutral cells at the host's own lattice, with a Gaussian smearing of 0.1 eV and no vibrational terms. r²SCAN relaxed the atoms to about 0.025 eV/Å, and ran climbing-image elastic bands to 0.06, at the one k-point (¼, ¼, ¼) and without the program's default test that a top has only one unstable direction. Its energies are single points with a search for lower electronic states, on a shifted 2×2×2 mesh, with a smooth cutoff centred on 510 eV, and are extrapolated to no smearing. PBEsol and RPBE have the same structures, scaled to the host's volume in that functional, with no relaxation or search of their own, so a very low barrier can come out negative. They start from r²SCAN's state, or for a foreign guest from V to Ni afresh, with a moment on it.", "search": "The learned potential PET-MAD-S 1.6 tried 24 random vacancies, each with up to three of its nearest like atoms. 23 stayed open at both ends of a hop with a barrier, and each took its easiest such hop. r²SCAN ran 12 of them for the host's own atom, and these are among those that it confirmed. So they aren't a fair sample of all its sites, and probably favour that atom over a guest. A guest starts from that atom's band. The potential also relaxed three bowed paths for it, and r²SCAN ran the lowest that went another way, if that was about as low. Other neighbours' hops, and the vacancy's way back round the guest, weren't tried.", "definitions": "The substitution energy is that of exchanging a host atom for the guest, with both elements as reservoirs. It and the binding count from any lower state to which the host relaxed once its atom was put back (host_settled_by_eV). A vacancy's formation energy is against its own element too. The binding is positive where the guest makes the vacancy cheaper to form. The barrier is the path's top over its start. The activation over the host's own atom is the guest's barrier, less that atom's on the same hop and less the binding. An element's reference is its crystal, relaxed in each functional: diamond-type Ge; hexagonal close-packed Zr. A rate is (kT/h) exp(−barrier/kT), with that prefactor assumed, for a guest that is already at the start. It ignores the hop back, and so is no rate of diffusion. Neighbours lie within 0.45 Å of the sum of the two covalent radii. Charges and volumes are Bader's, and are null where the program warned of unstable basins at or beside the guest, and for Be, whose charges proved erratic. Moments are Hirshfeld's, and in a host that is otherwise no magnet a small one on the cell alone may be an artefact. atoms_near lists those within 3.6 Å of the guest, by their x, y and z from it in Å. band is at the one k-point, and gives each image's distance of the guest from its start in Å, and its energy in eV. Of the other bands, an unfinished one was usually stopped as too high, so its top is no saddle, and one to no well ends under 0.05 eV below its top. band's_warnings are the program's own codes. estimated_change_at_a_relaxed_volume_eV comes from the pressures and the bulk modulus, and isn't included in any value.", "lab_check": "This sort of host hasn't been checked. In metallic glasses, changes between guests in the main method's mean activation over the host's own atom missed those in measured activation energies of diffusion by 105% of their size.", "known_errors": "Sites differ, and one guest's barriers in one host scatter by a median 60% of their mean. A missed path leaves a barrier too high. Twice as many bowed paths from another seed moved 48 barriers by a mean of 0.000 eV (0.0% of their mean size). Going from the one k-point to the mesh moved 1309 barriers of voids and vacancies by a mean of 0.05 eV (5% of their mean size), and a 3×3×3 mesh then moved 16 voids' barriers by a mean of 0.02 eV (1% of their mean size). VASP's r²SCAN, on the same structures, differed from 23 barriers by a mean of 0.005 eV (0.5% of their mean size). The test of a top's order left 13 voids' barriers unchanged, 12 of them in metallic glasses. Three more, in trial cells of nitrides, gave no comparison, as the repeat found a lower start. No larger cell was tried.", "the_host": {"cells": "3 periodic cells with no surface, chosen from four or five for a low energy and no strong Bragg peak, though so small a cell can be partly ordered or demixed. Learned potentials quenched them from the melt (NEP89, under 1 GPa, at about 9 and 40 K/ps). The learned PET-MAD-S 1.6 annealed each briefly and kept whichever of 600 or more local disturbances, swaps of unlike atoms among them, lowered it, and r²SCAN relaxed it to about zero stress. Such a glass can still settle further, and a deposited film can be more porous, less pure or crystalline.", "atoms_in_a_cell": {"B": 80, "Zr": 40}, "in_r²SCAN_without_spin": {"density_g_cm3": 5.58, "one_cell's_rough_bulk_modulus_GPa": 190, "states_at_the_Fermi_level_per_eV_and_atom": 0.25, "mean_Bader_charges_e": {"B": -0.79, "Zr": 1.57}}}, "over_the_hops": {"on_Zr_sites": {"substitution_energy_eV": {"count": 4, "mean": {"r²SCAN": 3.25, "PBEsol": 3.09, "RPBE": 3.04}, "r²SCAN's_range": [2.72, 3.5], "r²SCAN's_standard_error": 0.18, "methods'_agreement_beyond_0.05_eV": {"on_each_member's_sign": {"agree": 4, "disagree": 0}, "on_each_pair's_order": {"agree": 3, "disagree": 2, "too_close_to_tell": 1}}}, "binding_to_the_vacancy_eV": {"count": 3, "mean": {"r²SCAN": 0.15, "PBEsol": 0.2, "RPBE": 0.17}, "r²SCAN's_range": [0.0, 0.42], "r²SCAN's_standard_error": 0.14, "methods'_agreement_beyond_0.05_eV": {"on_each_member's_sign": {"agree": 1, "disagree": 0, "too_close_to_tell": 2}, "on_each_pair's_order": {"agree": 2, "disagree": 0, "too_close_to_tell": 1}}}, "barrier_eV": {"count": 3, "mean": {"r²SCAN": 0.5, "PBEsol": 0.49, "RPBE": 0.47}, "r²SCAN's_range": [0.32, 0.82], "r²SCAN's_standard_error": 0.16, "methods'_agreement_beyond_0.05_eV": {"on_each_member's_sign": {"agree": 3, "disagree": 0}, "on_each_pair's_order": {"agree": 3, "disagree": 0}}}, "activation_over_the_host's_own_atom_eV": {"count": 2, "mean": {"r²SCAN": -0.82, "PBEsol": -1.05, "RPBE": -0.88}, "r²SCAN's_range": [-0.92, -0.72], "r²SCAN's_standard_error": 0.1, "methods'_agreement_beyond_0.05_eV": {"on_each_member's_sign": {"agree": 2, "disagree": 0}, "on_each_pair's_order": {"agree": 1, "disagree": 0}}}}}, "hops": [{"hop": 1, "cell": 1, "between_sites_of": "Zr", "barrier_eV": {"r²SCAN": 0.37, "PBEsol": 0.46, "RPBE": 0.46}, "end_over_start_eV": {"r²SCAN": 0.21, "PBEsol": 0.29, "RPBE": 0.29}, "substitution_energy_eV": {"r²SCAN": 2.72, "PBEsol": 2.52, "RPBE": 2.46}, "binding_to_the_vacancy_eV": {"r²SCAN": 0.0, "PBEsol": 0.01, "RPBE": 0.03}, "activation_over_the_host's_own_atom_eV": {"r²SCAN": -0.72, "PBEsol": -0.75, "RPBE": -0.68}, "barrier_of_the_host's_own_atom_eV": {"r²SCAN": 1.09, "PBEsol": 1.2, "RPBE": 1.11}, "vacancy's_formation_energy_with_no_guest_eV": {"r²SCAN": 4.15, "PBEsol": 4.43, "RPBE": 3.87}, "log10_of_the_hop's_rate_per_s": {"100 °C": {"r²SCAN": 7.8, "PBEsol": 6.6, "RPBE": 6.7, "spread": 1.2}, "400 °C": {"r²SCAN": 10.3, "PBEsol": 9.7, "RPBE": 9.7, "spread": 0.6}}, "in_r²SCAN": {"with_no_vacancy": {"distance_from_the_site_Å": 0.6, "neighbours": {"B": {"count": 2, "shortest_Å": 2.2, "mean_Å": 2.33}, "Zr": {"count": 5, "shortest_Å": 2.86, "mean_Å": 2.96}}, "charge_e": -0.12, "volume_Å³": 17.7, "moment_μB": 0.0}, "at_the_start": {"neighbours": {"B": {"count": 3, "shortest_Å": 2.3, "mean_Å": 2.38}, "Zr": {"count": 4, "shortest_Å": 2.83, "mean_Å": 3.04}}, "charge_e": 0.04, "volume_Å³": 18.4, "moment_μB": 0.0, "atoms_near": "B -1.70 1.54 -0.06; B 1.02 0.67 2.05; B 1.86 0.23 -1.56; B -1.14 -0.95 -2.10; B 2.34 -1.29 -0.82; Zr 0.07 2.70 0.86; Zr 1.38 -1.87 1.65; B -0.41 -2.43 -1.54; B 1.28 -2.64 -0.98; Zr 2.93 0.89 0.47; B -2.24 -1.93 -1.15; B -2.15 1.69 1.61; B 0.50 -0.40 3.29; Zr -3.36 -0.22 0.23; B -2.72 1.65 -1.32; B -1.48 2.97 -1.07; B 0.08 -3.49 -0.08; B 2.50 1.76 -1.76; Zr 1.09 -1.35 -3.10"}, "at_the_top": {"neighbours": {"B": {"count": 3, "shortest_Å": 2.02, "mean_Å": 2.12}, "Zr": {"count": 2, "shortest_Å": 2.86, "mean_Å": 2.87}}, "charge_e": 0.33, "volume_Å³": 16.8, "moment_μB": 0.0, "atoms_near": "B -1.08 -1.65 -0.42; B 2.03 -0.47 -0.09; B -1.10 1.97 0.22; B -1.15 -1.04 -2.20; B 2.20 0.25 -1.69; Zr 1.17 -2.10 -1.55; Zr 0.31 1.77 2.26; B -1.96 1.39 1.61; B 2.67 1.07 -0.27; B -2.74 1.01 0.27; B 0.43 3.00 0.20; B -0.33 -3.17 0.15; B 2.45 -1.98 0.74; B 2.13 2.41 0.67; B -1.89 0.71 -2.61; B -2.08 -2.69 0.56; B -0.80 2.30 -2.52; Zr 0.50 0.29 -3.47; B -0.70 3.35 -1.01"}, "moving_most_across_the_top": "the guest", "at_the_end": {"neighbours": {"B": {"count": 5, "shortest_Å": 2.11, "mean_Å": 2.25}, "Zr": {"count": 4, "shortest_Å": 2.78, "mean_Å": 3.05}}, "charge_e": 0.3, "volume_Å³": 15.2, "moment_μB": 0.0}, "jump_Å": 2.35, "neighbours_left_behind": 5, "other_atoms_that_moved_over_1_Å": [], "band": [[0.0, 0.0], [0.4, 0.1], [0.8, 0.21], [1.1, 0.27], [1.7, 0.47], [2.2, 0.34], [2.4, 0.29]], "moved_with_spin": false, "rise_in_the_cell's_pressure_from_start_to_top_GPa": -0.03, "estimated_change_at_a_relaxed_volume_eV": {"barrier": 0.0}}}, {"hop": 2, "cell": 1, "between_sites_of": "Zr", "left_the_site": "With no vacancy beside it, the guest slid 1.3 Å off the site.", "doubts": ["At the start, the guest lies over 1 Å from its place in the hop of the host's own atom.", "Some of these results are doubtful; see the notes after them."], "barrier_eV": {"r²SCAN": 0.82, "PBEsol": 0.76, "RPBE": 0.71}, "end_over_start_eV": {"r²SCAN": 0.84, "PBEsol": 0.83, "RPBE": 0.69}, "substitution_energy_eV": {"r²SCAN": 3.29, "PBEsol": 3.33, "RPBE": 3.15}, "binding_to_the_vacancy_eV": {"r²SCAN": 0.04, "PBEsol": 0.17, "RPBE": 0.07}, "activation_over_the_host's_own_atom_eV": {"r²SCAN": -0.92, "PBEsol": -1.36, "RPBE": -1.08}, "barrier_of_the_host's_own_atom_eV": {"r²SCAN": 1.7, "PBEsol": 1.94, "RPBE": 1.72}, "vacancy's_formation_energy_with_no_guest_eV": {"r²SCAN": 3.8, "PBEsol": 4.2, "RPBE": 3.57}, "log10_of_the_hop's_rate_per_s": {"100 °C": {"r²SCAN": 1.9, "PBEsol": 2.6, "RPBE": 3.3, "spread": 1.4}, "400 °C": {"r²SCAN": 7.0, "PBEsol": 7.4, "RPBE": 7.8, "spread": 0.8}}, "in_r²SCAN": {"with_no_vacancy": {"distance_from_the_site_Å": 1.3, "neighbours": {"B": {"count": 4, "shortest_Å": 2.24, "mean_Å": 2.36}, "Zr": {"count": 5, "shortest_Å": 2.69, "mean_Å": 2.86}}, "charge_e": -0.22, "volume_Å³": 17.9, "moment_μB": 0.0}, "at_the_start": {"neighbours": {"B": {"count": 4, "shortest_Å": 2.26, "mean_Å": 2.35}, "Zr": {"count": 4, "shortest_Å": 2.8, "mean_Å": 2.92}}, "charge_e": -0.06, "volume_Å³": 18.4, "moment_μB": 0.0, "atoms_near": "B 1.55 -1.64 -0.19; B -0.47 -2.15 0.60; B -0.28 -1.16 2.05; B 0.62 1.96 1.38; B 1.00 -1.66 -1.79; Zr -0.15 0.22 -2.79; Zr 0.74 2.58 -0.82; Zr 2.67 0.20 -1.33; Zr -2.05 -1.89 -1.28; B -0.81 0.08 3.01; B 0.36 -3.03 -0.77; B -2.58 0.55 -1.76; B -1.64 2.11 -1.94; B -0.02 1.87 2.83; B -3.51 0.04 -0.27; B 3.16 -1.55 0.37; B 2.18 2.53 1.20"}, "at_the_top": {"neighbours": {"B": {"count": 3, "shortest_Å": 2.16, "mean_Å": 2.26}, "Zr": {"count": 3, "shortest_Å": 2.76, "mean_Å": 3.04}}, "charge_e": 0.21, "volume_Å³": 18.6, "moment_μB": 0.0, "atoms_near": "B -1.56 -1.17 0.93; B 0.15 -1.79 -1.36; B -0.72 2.18 0.53; B 1.74 -1.63 -0.72; Zr 1.29 0.14 -2.43; B -1.44 1.65 1.84; B 0.81 2.78 0.24; B -1.99 -2.21 -0.41; B 2.31 -1.60 1.07; B -2.24 -0.01 2.02; B 0.30 2.35 1.96; B 1.89 2.26 -0.96; Zr -0.61 2.51 -1.75; Zr 0.24 -3.20 0.53; B -0.37 -1.74 -2.89; B 1.38 -1.87 2.68"}, "moving_most_across_the_top": "the guest", "at_the_end": {"neighbours": {"B": {"count": 4, "shortest_Å": 2.33, "mean_Å": 2.38}, "Zr": {"count": 3, "shortest_Å": 2.88, "mean_Å": 3.09}}, "charge_e": 0.18, "volume_Å³": 18.6, "moment_μB": 0.0}, "jump_Å": 2.33, "neighbours_left_behind": 5, "other_atoms_that_moved_over_1_Å": [], "band": [[0.0, 0.0], [0.1, 0.02], [0.4, 0.11], [0.9, 0.41], [1.3, 0.68], [1.7, 0.79], [2.2, 0.73], [2.3, 0.69]], "moved_with_spin": false, "rise_in_the_cell's_pressure_from_start_to_top_GPa": 0.37, "estimated_change_at_a_relaxed_volume_eV": {"barrier": 0.0}}, "notes_on_the_results": {"doubts": ["The end lies under 0.05 eV below the top, on the band or in the single points, so the guest may fall straight back."]}}, {"hop": 3, "cell": 2, "between_sites_of": "Zr", "no_barrier": "From both sites the guest relaxed to within 1 Å of one place, so it makes no hop between them.", "substitution_energy_eV": {"r²SCAN": 3.48, "PBEsol": 3.26, "RPBE": 3.25}, "binding_to_the_vacancy_eV": {"r²SCAN": 0.42, "PBEsol": 0.42, "RPBE": 0.4}, "barrier_of_the_host's_own_atom_eV": {"r²SCAN": 1.54, "PBEsol": 1.71, "RPBE": 1.58}, "vacancy's_formation_energy_with_no_guest_eV": {"r²SCAN": 5.12, "PBEsol": 5.4, "RPBE": 4.78}, "in_r²SCAN": {"with_no_vacancy": {"distance_from_the_site_Å": 0.5, "neighbours": {"B": {"count": 4, "shortest_Å": 2.21, "mean_Å": 2.35}, "Zr": {"count": 5, "shortest_Å": 2.78, "mean_Å": 2.95}}, "charge_e": 0.04, "volume_Å³": 15.8, "moment_μB": 0.0}, "at_the_start": {"neighbours": {"B": {"count": 4, "shortest_Å": 2.17, "mean_Å": 2.28}, "Zr": {"count": 4, "shortest_Å": 2.85, "mean_Å": 2.98}}, "charge_e": 0.16, "volume_Å³": 16.5, "moment_μB": 0.0, "atoms_near": "B -0.31 -2.13 -0.22; B 1.76 -0.04 -1.29; B 0.96 0.62 2.08; B -1.23 -1.65 1.21; B 1.02 1.49 -1.77; B -2.49 -0.52 0.68; Zr -0.26 -1.19 -2.58; B 0.13 2.13 2.00; Zr -2.52 1.21 -1.06; Zr -1.37 0.31 2.67; Zr 2.58 1.55 0.53; B -0.22 2.70 -1.64; B -1.37 2.60 1.40; B -1.02 3.13 -0.20; B 3.42 -0.42 -0.77; B 0.95 -3.36 -0.66"}}}, {"hop": 4, "cell": 3, "between_sites_of": "Zr", "no_binding": "The guest's places with and without the vacancy are 2.1 Å apart, so the difference between two sites would count as binding.", "doubts": ["At the start, the guest lies over 1 Å from its place in the hop of the host's own atom.", "Some of these results are doubtful; see the notes after them."], "barrier_eV": {"r²SCAN": 0.32, "PBEsol": 0.24, "RPBE": 0.23}, "end_over_start_eV": {"r²SCAN": 0.26, "PBEsol": 0.2, "RPBE": 0.19}, "substitution_energy_eV": {"r²SCAN": 3.5, "PBEsol": 3.23, "RPBE": 3.29}, "barrier_of_the_host's_own_atom_eV": {"r²SCAN": 0.85, "PBEsol": 0.74, "RPBE": 0.92}, "vacancy's_formation_energy_with_no_guest_eV": {"r²SCAN": 3.72, "PBEsol": 4.1, "RPBE": 3.45}, "log10_of_the_hop's_rate_per_s": {"100 °C": {"r²SCAN": 8.6, "PBEsol": 9.7, "RPBE": 9.8, "spread": 1.2}, "400 °C": {"r²SCAN": 10.7, "PBEsol": 11.4, "RPBE": 11.4, "spread": 0.7}}, "in_r²SCAN": {"with_no_vacancy": {"distance_from_the_site_Å": 0.5, "neighbours": {"B": {"count": 5, "shortest_Å": 2.12, "mean_Å": 2.25}, "Zr": {"count": 5, "shortest_Å": 2.9, "mean_Å": 3.0}}, "charge_e": 0.16, "volume_Å³": 15.2, "moment_μB": 0.0}, "at_the_start": {"neighbours": {"B": {"count": 3, "shortest_Å": 2.25, "mean_Å": 2.31}, "Zr": {"count": 3, "shortest_Å": 2.96, "mean_Å": 3.13}}, "charge_e": 0.23, "volume_Å³": 20.7, "moment_μB": 0.0, "atoms_near": "B -1.73 -1.16 0.86; B -0.18 -1.82 1.39; B -1.94 0.56 1.28; B -1.53 2.04 0.18; Zr -2.75 0.14 -1.08; B 1.37 -1.45 -2.23; B 2.51 -1.38 -1.02; B -1.44 2.07 -1.77; Zr -0.29 0.19 -3.06; Zr 2.43 -1.78 1.46; B 1.09 2.30 -2.29; B 0.40 -1.72 2.94; B 2.19 2.52 -0.94; B 3.47 -0.26 -0.13"}, "at_the_top": {"neighbours": {"B": {"count": 2, "shortest_Å": 2.26, "mean_Å": 2.29}, "Zr": {"count": 2, "shortest_Å": 2.91, "mean_Å": 3.11}}, "charge_e": 0.24, "volume_Å³": 20.3, "moment_μB": 0.0, "atoms_near": "B -2.23 -0.39 0.06; B -1.72 1.14 -1.06; B 1.65 1.77 1.20; B -0.43 -2.74 0.19; B 0.24 1.77 2.17; B -1.92 -2.05 -0.36; Zr 1.23 -0.54 2.58; B 1.98 2.19 -0.40; B 0.15 -2.64 1.74; B -1.62 2.77 -0.38; Zr -1.90 -1.43 2.32; B 1.97 1.62 -2.16; Zr -2.56 1.72 1.54; Zr 2.19 -2.66 0.28; B -3.41 0.68 -0.44; B -1.70 1.16 -2.95"}, "moving_most_across_the_top": "the guest", "at_the_end": {"neighbours": {"B": {"count": 3, "shortest_Å": 2.29, "mean_Å": 2.35}, "Zr": {"count": 2, "shortest_Å": 2.93, "mean_Å": 3.12}}, "charge_e": 0.29, "volume_Å³": 19.9, "moment_μB": 0.0}, "jump_Å": 1.9, "neighbours_left_behind": 6, "other_atoms_that_moved_over_1_Å": [], "band": [[0.0, 0.0], [0.3, 0.12], [0.7, 0.27], [1.0, 0.28], [1.2, 0.31], [1.5, 0.35], [1.7, 0.32], [1.9, 0.28]], "moved_with_spin": false, "rise_in_the_cell's_pressure_from_start_to_top_GPa": -0.07, "estimated_change_at_a_relaxed_volume_eV": {"barrier": 0.0}}, "notes_on_the_results": {"doubts": ["At the end, the guest lies over 1 Å from its place in the hop of the host's own atom."]}}], "run_times": ["r²SCAN relaxations and elastic bands in our DFT code, for a hop into a vacancy, 4 runs (119 atoms): 21 to 36 s each on one H200.", "searches for lower electronic states, and single points in r²SCAN, PBEsol and RPBE, in our DFT code, 5 runs (119 to 120 atoms): 20 to 60 s each on one H200.", "a search for paths on the learned potential PET-MAD-S 1.6, 4 runs (119 atoms): 395 to 688 s each on 4 vCPUs (AMD EPYC, Intel Xeon).", "r²SCAN relaxations and elastic bands in our DFT code, for a hop into a vacancy, 4 runs (119 atoms): 17 to 45 s each on one H100.", "searches for lower electronic states, and single points in r²SCAN, PBEsol and RPBE, in our DFT code, 10 runs (119 to 120 atoms): 23 to 59 s each on one H100.", "r²SCAN relaxations in our DFT code, of a guest on the host's site, 4 runs (120 atoms): 74 to 138 s each on 8 vCPUs (AMD EPYC 9755).", "r²SCAN relaxation of an element's crystal in our DFT code, 2 runs (2 atoms): 7 to 12 s each on 8 vCPUs (AMD EPYC).", "PBEsol relaxation of an element's crystal in our DFT code, 2 runs (2 atoms): 6 to 8 s each on 8 vCPUs (AMD EPYC).", "RPBE relaxation of an element's crystal in our DFT code, 2 runs (2 atoms): 7 to 9 s each on 8 vCPUs (AMD EPYC)."]}